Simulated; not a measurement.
{"formula": "W3Mo", "space_group": "P4/mmm", "property": "phonon spectrum", "method": {"name": "harmonic phonons by finite displacements in r²SCAN", "program": "The DFT code for the forces and phonopy 4.13 for the interpolation, with our own scripts for the force constants and sums", "known_error": "In our tests on crystals that r²SCAN makes metals without moments, the entropy at 298 K was typically 2% from the measured one and at worst 13% too low (13 crystals), the highest optical frequency at Γ, without any longitudinal shift, typically 4% and at worst 14% (14), and the zone's boundary wasn't tested."}, "notes": ["The force constants are from frozen waves at 7 distinct wavevectors, on a superlattice that is at least 10 Å across.", "The electrons are smeared by 0.15 eV, which weakens any anomaly that comes from the Fermi surface.", "The sums over the modes are given whether or not the crystal survives to each temperature, and leave out anharmonicity, thermal expansion and the electrons' part.", "The k-points can move a metal's low modes far: in our tests a denser mesh raised one by half in one metal, and made a large imaginary one real in another.", "An instability that the Fermi surface causes between the calculated wavevectors could be missed, as could a weak one to a uniform strain.", "The Debye temperature is that of a Debye spectrum with the same mean frequency, and can lie far from the usual one, which rests on the sound waves.", "The dispersion's lines are in the reciprocal axes of the conventional cell, and run from Γ up to the wave that doubles the primitive cell. A point with * is interpolated, which is least sure for the lowest branches, and can make a real mode imaginary.", "The values leave out spin–orbit coupling."], "structure": {"cell": {"a": 4.475, "c": 3.164}, "sites": [["W", "1a", 0, 0, 0], ["W", "2e", 0, 0.5, 0.5], ["Mo", "1c", 0.5, 0.5, 0]], "relaxed_in": "r²SCAN", "starting_structure": "a calculated one from the Alexandria database"}, "values": {"has_imaginary_modes": false, "highest_frequency_cm-1": 271, "optical_frequencies_at_gamma_cm-1": [124, 146, 157, 157, 186, 186, 187, 250, 250], "frequencies_at_zone_boundary_cm-1": {"X": [98, 104, 109, 116, 153, 160, 171, 175, 185, 205, 238, 240], "A": [113, 130, 135, 135, 152, 167, 168, 168, 221, 249, 249, 271], "M": [123, 127, 127, 131, 134, 146, 146, 176, 196, 198, 247, 247], "Z": [126, 126, 145, 145, 175, 175, 175, 192, 198, 223, 223, 261], "R": [149, 151, 153, 160, 165, 170, 178, 195, 200, 228, 228, 260]}, "dispersion_cm-1": {"(ζ, 0, 0)": {"ζ = 0": [0, 0, 0, 124, 146, 157, 157, 186, 186, 187, 250, 250], "ζ = 1/8*": [29, 31, 49, 124, 146, 155, 161, 186, 188, 189, 247, 249], "ζ = 1/4*": [57, 60, 95, 123, 146, 148, 170, 182, 193, 194, 242, 246], "ζ = 3/8*": [84, 84, 117, 131, 134, 151, 177, 178, 189, 201, 238, 242], "ζ = 1/2": [98, 104, 109, 116, 153, 160, 171, 175, 185, 205, 238, 240]}, "(ζ, ζ, 0)": {"ζ = 0": [0, 0, 0, 124, 146, 157, 157, 186, 186, 187, 250, 250], "ζ = 1/8*": [43, 44, 67, 124, 146, 156, 161, 182, 185, 198, 246, 247], "ζ = 1/4*": [82, 82, 125, 126, 146, 149, 166, 170, 179, 207, 244, 246], "ζ = 3/8*": [111, 112, 127, 136, 142, 153, 156, 176, 178, 199, 245, 250], "ζ = 1/2": [123, 127, 127, 131, 134, 146, 146, 176, 196, 198, 247, 247]}, "(0, 0, ζ)": {"ζ = 0": [0, 0, 0, 124, 146, 157, 157, 186, 186, 187, 250, 250], "ζ = 1/8*": [43, 43, 65, 137, 159, 159, 161, 183, 183, 205, 245, 245], "ζ = 1/4*": [82, 82, 124, 158, 158, 159, 177, 177, 186, 234, 234, 237], "ζ = 3/8*": [112, 112, 151, 151, 170, 172, 176, 176, 198, 226, 226, 257], "ζ = 1/2": [126, 126, 145, 145, 175, 175, 175, 192, 198, 223, 223, 261]}}, "density_of_states": {"bin_width_cm-1": 20, "percent_of_modes": [0, 0, 1, 1, 3, 6, 12, 17, 23, 11, 4, 11, 9, 1]}, "mean_frequency_cm-1": 173, "mean_frequency_by_element_cm-1": {"W": 158, "Mo": 218}, "debye_temperature_of_the_mean_frequency_K": 332, "widest_gap_cm-1": 0, "zero_point_energy_meV_per_atom": 32.2, "vibrational_free_energy_meV_per_atom": {"50 K": 32, "100 K": 29, "200 K": 13, "298 K": -15, "600 K": -142, "1000 K": -369}, "vibrational_entropy_J_per_K_mol_atoms": {"50 K": 1.8, "100 K": 9.0, "200 K": 22.1, "298 K": 31.2, "600 K": 48.1, "1000 K": 60.7}, "isochoric_heat_capacity_J_per_K_mol_atoms": {"50 K": 5.4, "100 K": 15.3, "200 K": 21.8, "298 K": 23.5, "600 K": 24.6, "1000 K": 24.8}, "isochoric_specific_heat_at_298_K_J_per_g_K": 0.145, "mean_on_site_force_constant_N_per_m": {"W": 285, "Mo": 278}, "rms_displacement_along_one_axis_at_298_K_Å": {"W": 0.046, "Mo": 0.047}, "rms_displacement_along_one_axis_at_0_K_Å": {"W": 0.025, "Mo": 0.029}, "rms_displacement_by_axis_at_298_K_Å": {"W": {"c": 0.046, "perpendicular to c": 0.046}, "Mo": {"c": 0.047, "perpendicular to c": 0.047}}}, "ground_state": {"method": "r²SCAN", "program": "dft", "energy_above_hull_meV_per_atom": 3, "magnetic_order": "none"}, "notes_on_the_results": {"notes": ["The zone's boundary is listed only where a wave doubles the cell. The softest mode there has 100% of its kinetic energy on W, and moves the atoms mostly along c. W moves furthest.", "The spectrum has no gap wider than 6 cm⁻¹."]}, "run_times": {"this_property": ["r²SCAN single point (4 atoms, 2,800 k-points): 16 s on 4 vCPUs (AMD EPYC).", "r²SCAN single point, 20 runs: from 18 s (4 atoms, 2,800 k-points) to 1.9 min (16 atoms, 700 k-points) on 16 vCPUs (AMD EPYC), summing to 16 min.", "phonopy, phonon spectrum and thermal properties from given force constants (4 atoms): 2 s on 4 vCPUs (AMD EPYC).", "phonopy, phonon density of states from given force constants (4 atoms): 2 s on 4 vCPUs (AMD EPYC).", "phonopy, phonon dispersion from given force constants (4 atoms): 2 s on 4 vCPUs (AMD EPYC).", "Together these used 4.3 vCPU-hours."]}}